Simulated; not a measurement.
{"formula": "SrCoNpO5", "space_group": "C2/c", "property": "magnetic ground state among collinear orders", "method": {"name": "r²SCAN+U (U = 2.3 eV on Co and 1 eV on Np)", "program": "dft", "known_error": "On oxides and halides with a U in our tests, it told rightly whether a magnet has a net moment or is an antiferromagnet in 158 of 184, missed measured ordered moments by 0.3 μB on average, and gave an order to 10 of 11 that really have none."}, "notes": ["The moments are spins alone, and a site's is that within a sphere whose radius is about 0.4 of its atom's shortest bond.", "A label such as O1 counts that element's sites, in the structure's order.", "The values with spin–orbit coupling rest on a further run, with no atom moved and the spins started along c. All the others leave it out. A small change in an actinide's spin doesn't show that the coupling matters little.", "The moments on neptunium are the spins alone, without the orbital moment, which opposes the spin and is usually as large or larger. The real moments on neptunium, and their order, may be quite different, or they may vanish.", "In our tests on oxides, the gap in r²SCAN with a U missed measured ones by 0.5 eV on average, and was about as often too wide as too narrow.", "With spin–orbit coupling a gap in r²SCAN+U is usually too narrow, so it needn't be nearer the real one than the gap without."], "caution": "Some of these results are doubtful; see the notes after them.", "values": {"magnetic_order": "ferromagnetic", "kind_of_order_is_decided_in_this_method": true, "net_moment_μB_per_formula_unit": 4.0, "magnetisation_T": 0.38, "site_moments_μB": {"Co": 2.45, "Np": 1.1, "O1": -0.05}, "with_spin_orbit": {"sizes_of_spin_moments_μB": {"Co": 2.45, "Np": 1.01}, "net_spin_moment_μB_per_formula_unit": 3.94}, "without_it_on_the_same_k_points": {"sizes_of_spin_moments_μB": {"Co": 2.45, "Np": 1.1}, "net_spin_moment_μB_per_formula_unit": 4.0}, "list_of_orders": [{"order": "parallel spins", "energy_meV_per_magnetic_atom": 0}, {"order": "spins opposed in half of the Co–Np pairs at 3.60 Å, none at 3.71 Å, all of the Np–Np pairs at 3.96 Å and half of the Co–Co pairs at 4.24 Å", "energy_meV_per_magnetic_atom": 1.1}, {"order": "spins opposed in all of the Co–Np pairs at 3.60 Å, none at 3.71 Å, none of the Np–Np pairs at 3.96 Å and all of the Co–Co pairs at 4.24 Å", "energy_meV_per_magnetic_atom": 5.0}, {"order": "Co opposed to Np (spins opposed in all of the Co–Np pairs at 3.60 Å, all at 3.71 Å, none of the Np–Np pairs at 3.96 Å and none of the Co–Co pairs at 4.24 Å)", "energy_meV_per_magnetic_atom": 27}]}, "structure": {"cell": {"a": 7.027, "b": 9.615, "c": 7.93, "beta": 114.38}, "sites": [["Sr", "4e", 0, 0.3304, 0.25], ["Co", "4e", 0, 0.6874, 0.25], ["Np", "4a", 0, 0, 0], ["O", "4e", 0, 0.0749, 0.25], ["O", "8f", 0.0975, 0.1991, 0.5981], ["O", "8f", 0.1967, 0.449, 0.9131]], "relaxed_in": "r²SCAN+U (U = 2.3 eV on Co and 1 eV on Np)", "starting_structure": "a calculated one from the Alexandria database"}, "ground_state": {"method": "r²SCAN+U", "program": "dft", "energy_above_hull_meV_per_atom": 71}, "notes_on_the_results": {"notes": ["By their coarse meshes of k-points, the list's energies can be several meV off.", "The pairs that O bridges at over 140° are Np–O–Np at 3.96 Å (140°).", "This is the lowest state found from 13 collinear starts. The list's distances and energies, per Co or Np atom, are from rougher runs with fewer k-points, on the structure relaxed from parallel spins. With the full k-points, and relaxed only where that promised a gain, the best other state lies 1.1 meV per Co or Np atom higher. The gap depends on the magnetic order: on the k-points of the final runs in r²SCAN+U, an order with opposed spins at +1.1 meV per Co or Np atom has a gap about 0.4 eV wider than the given order's. The list leaves out further states, from +9.1 up.", "The electrons with a U may settle in several states, and this is the lowest that a search found in this cell."]}}